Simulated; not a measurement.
{"series": "Responses to fields and strains: Fluorite oxides with 2 Ce on cation sites, in a cell of 32 formula units, as a (001) film at +3% strain", "what_changes": "the host", "about": "These values are gathered from the members' own records, and the series may have further members that aren't given here. A pair of members is compared in the methods that have both. The methods disagree on it if two put it in opposite orders, each by more than any stated margin, and it's otherwise too close to tell if one is within that margin. Signs are counted likewise. A percentage is null where the mean size is within the margin. Agreement between methods doesn't show that they're right.", "quantities": [{"quantity": "the polar phase's static permittivity normal to the film", "methods_and_checks": ["DFT, for one domain at 0 K, from structures that the learned potential PET-MAD proposed. Each functional has its own relaxations. Against measurements, the static permittivity of stress-free cells in r²SCAN+rVV10 had errors of −31 to +145% (8 values) in HfO2 and its alloys and −11 to +27% (6 values) in ZrO2 and its alloys."], "members": [{"member": "Hf0.5Zr0.5O2", "r²SCAN+rVV10": 29.3, "r²SCAN": 32.0, "PBEsol": 30.5, "LDA": 27.6}, {"member": "HfO2", "r²SCAN+rVV10": 26.7, "r²SCAN": 29.7, "PBEsol": 28.0, "LDA": 25.4}, {"member": "ZrO2", "r²SCAN+rVV10": 32.1, "r²SCAN": 34.1, "PBEsol": 33.2, "LDA": 30.2}], "agreement": {"margin": 0.3, "all methods": {"on_each_member's_sign": {"agree": 3, "disagree": 0}, "on_each_pair's_order": {"agree": 3, "disagree": 0}}, "r²SCAN against r²SCAN+rVV10": {"on_each_member's_sign": {"agree": 3, "disagree": 0}, "on_each_pair's_order": {"agree": 3, "disagree": 0}, "mean_difference": 2.57, "mean_absolute_difference_as_percent_of_the_mean_size": 8.7, "mean_absolute_difference_in_changes_between_members_as_percent_of_their_mean_size": 18.5}, "PBEsol against r²SCAN+rVV10": {"on_each_member's_sign": {"agree": 3, "disagree": 0}, "on_each_pair's_order": {"agree": 3, "disagree": 0}, "mean_difference": 1.2, "mean_absolute_difference_as_percent_of_the_mean_size": 4.1, "mean_absolute_difference_in_changes_between_members_as_percent_of_their_mean_size": 3.7}, "LDA against r²SCAN+rVV10": {"on_each_member's_sign": {"agree": 3, "disagree": 0}, "on_each_pair's_order": {"agree": 3, "disagree": 0}, "mean_difference": -1.63, "mean_absolute_difference_as_percent_of_the_mean_size": 5.6, "mean_absolute_difference_in_changes_between_members_as_percent_of_their_mean_size": 11.1}}}, {"quantity": "the polar phase's e33, in C/m²", "methods_and_checks": ["DFT, for one domain at 0 K, from structures that the learned potential PET-MAD proposed. Each functional has its own relaxations. Signs are for an axis along the polarisation, as counted from the fluorite structure. This quantity wasn't checked against measurements in HfO2 or ZrO2."], "members": [{"member": "Hf0.5Zr0.5O2", "r²SCAN+rVV10": -2.65, "r²SCAN": -2.94, "PBEsol": -2.56, "LDA": -2.56}, {"member": "HfO2", "r²SCAN+rVV10": -2.61, "r²SCAN": -3.07, "PBEsol": -2.53, "LDA": -2.44}, {"member": "ZrO2", "r²SCAN+rVV10": -2.66, "r²SCAN": -2.66, "PBEsol": -2.58, "LDA": -2.7}], "agreement": {"margin": 0.015, "all methods": {"on_each_member's_sign": {"agree": 3, "disagree": 0}, "on_each_pair's_order": {"agree": 0, "disagree": 3}}, "r²SCAN against r²SCAN+rVV10": {"on_each_member's_sign": {"agree": 3, "disagree": 0}, "on_each_pair's_order": {"agree": 0, "disagree": 2, "too_close_to_tell": 1}, "mean_difference": -0.25, "mean_absolute_difference_as_percent_of_the_mean_size": 9.5, "mean_absolute_difference_in_changes_between_members_as_percent_of_their_mean_size": 920.0}, "PBEsol against r²SCAN+rVV10": {"on_each_member's_sign": {"agree": 3, "disagree": 0}, "on_each_pair's_order": {"agree": 2, "disagree": 0, "too_close_to_tell": 1}, "mean_difference": 0.0833, "mean_absolute_difference_as_percent_of_the_mean_size": 3.2, "mean_absolute_difference_in_changes_between_members_as_percent_of_their_mean_size": 20.0}, "LDA against r²SCAN+rVV10": {"on_each_member's_sign": {"agree": 3, "disagree": 0}, "on_each_pair's_order": {"agree": 2, "disagree": 0, "too_close_to_tell": 1}, "mean_difference": 0.0733, "mean_absolute_difference_as_percent_of_the_mean_size": 3.8, "mean_absolute_difference_in_changes_between_members_as_percent_of_their_mean_size": 420.0}}}, {"quantity": "the polar phase's d33 with its plane clamped, in pm/V", "methods_and_checks": ["DFT, for one domain at 0 K, from structures that the learned potential PET-MAD proposed. Each functional has its own relaxations. Signs are for an axis along the polarisation, as counted from the fluorite structure. This quantity wasn't checked against measurements in HfO2 or ZrO2."], "members": [{"member": "Hf0.5Zr0.5O2", "note": "Its own record lists a doubt. The polar phase's softest strain has a modulus of 43 GPa in r²SCAN+rVV10, 18 GPa in r²SCAN, 39 GPa in PBEsol and 60 GPa in LDA, so the constants d that involve it are uncertain.", "r²SCAN+rVV10": -8.23, "r²SCAN": -9.48, "PBEsol": -8.23, "LDA": -7.96}, {"member": "HfO2", "note": "Its own record lists a doubt. The polar phase's softest strain has a modulus of 46 GPa in r²SCAN+rVV10, 19 GPa in r²SCAN, 41 GPa in PBEsol and 62 GPa in LDA, so the constants d that involve it are uncertain.", "r²SCAN+rVV10": -7.84, "r²SCAN": -9.84, "PBEsol": -7.95, "LDA": -7.32}, {"member": "ZrO2", "note": "Its own record lists a doubt. The polar phase's softest strain has a modulus of 42 GPa in r²SCAN+rVV10, 22 GPa in r²SCAN, 38 GPa in PBEsol and 58 GPa in LDA, so the constants d that involve it are uncertain.", "r²SCAN+rVV10": -8.4, "r²SCAN": -8.45, "PBEsol": -8.41, "LDA": -8.64}], "agreement": {"margin": 0.05, "all methods": {"on_each_member's_sign": {"agree": 3, "disagree": 0}, "on_each_pair's_order": {"agree": 0, "disagree": 3}}, "r²SCAN against r²SCAN+rVV10": {"on_each_member's_sign": {"agree": 3, "disagree": 0}, "on_each_pair's_order": {"agree": 0, "disagree": 3}, "mean_difference": -1.1, "mean_absolute_difference_as_percent_of_the_mean_size": 13.5, "mean_absolute_difference_in_changes_between_members_as_percent_of_their_mean_size": 348.2}, "PBEsol against r²SCAN+rVV10": {"on_each_member's_sign": {"agree": 3, "disagree": 0}, "on_each_pair's_order": {"agree": 3, "disagree": 0}, "mean_difference": -0.04, "mean_absolute_difference_as_percent_of_the_mean_size": 0.5, "mean_absolute_difference_in_changes_between_members_as_percent_of_their_mean_size": 19.6}, "LDA against r²SCAN+rVV10": {"on_each_member's_sign": {"agree": 3, "disagree": 0}, "on_each_pair's_order": {"agree": 3, "disagree": 0}, "mean_difference": 0.183, "mean_absolute_difference_as_percent_of_the_mean_size": 4.2, "mean_absolute_difference_in_changes_between_members_as_percent_of_their_mean_size": 135.7}}}, {"quantity": "the monoclinic phase's static permittivity normal to the film, with its long axis (when stress-free) in the film's plane and its twofold axis in the film's plane", "methods_and_checks": ["DFT, for one domain at 0 K, from structures that the learned potential PET-MAD proposed. Each functional has its own relaxations. Against measurements, the static permittivity of stress-free cells in r²SCAN+rVV10 had errors of −31 to +145% (8 values) in HfO2 and its alloys and −11 to +27% (6 values) in ZrO2 and its alloys."], "members": [{"member": "Hf0.5Zr0.5O2", "r²SCAN+rVV10": 21.8, "r²SCAN": 22.3, "PBEsol": 22.9, "LDA": 21.8}, {"member": "HfO2", "r²SCAN+rVV10": 20.6, "r²SCAN": 21.1, "PBEsol": 21.7, "LDA": 20.8}, {"member": "ZrO2", "r²SCAN+rVV10": 23.0, "r²SCAN": 23.4, "PBEsol": 24.0, "LDA": 22.7}], "agreement": {"margin": 0.2, "all methods": {"on_each_member's_sign": {"agree": 3, "disagree": 0}, "on_each_pair's_order": {"agree": 3, "disagree": 0}}, "r²SCAN against r²SCAN+rVV10": {"on_each_member's_sign": {"agree": 3, "disagree": 0}, "on_each_pair's_order": {"agree": 3, "disagree": 0}, "mean_difference": 0.467, "mean_absolute_difference_as_percent_of_the_mean_size": 2.1, "mean_absolute_difference_in_changes_between_members_as_percent_of_their_mean_size": 4.2}, "PBEsol against r²SCAN+rVV10": {"on_each_member's_sign": {"agree": 3, "disagree": 0}, "on_each_pair's_order": {"agree": 3, "disagree": 0}, "mean_difference": 1.07, "mean_absolute_difference_as_percent_of_the_mean_size": 4.9, "mean_absolute_difference_in_changes_between_members_as_percent_of_their_mean_size": 4.2}, "LDA against r²SCAN+rVV10": {"on_each_member's_sign": {"agree": 3, "disagree": 0}, "on_each_pair's_order": {"agree": 3, "disagree": 0}, "mean_difference": -0.0333, "mean_absolute_difference_as_percent_of_the_mean_size": 0.8, "mean_absolute_difference_in_changes_between_members_as_percent_of_their_mean_size": 20.8}}}]}